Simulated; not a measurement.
{"reaction": "Nb(CF3)Cl4 → NbCl4 + CF3", "what": "Loss of CF3 from tetrachloro(trifluoromethyl)niobium as a radical, in the gas", "ligands": {"CF3": "trifluoromethyl"}, "about": "Each species is calculated as one uncharged molecule in vacuum, in its lowest form found, whatever its form in a real solid, liquid or vapour. Molecules are chosen to fill series, and some have never been made.", "series": ["Loss of X from NbCl4X as a radical, in the gas"], "method": {"program": "The DFT code, in Gaussian basis sets, with all electrons and scalar relativity (X2C).", "structures": "Shapes, conformers and spins were searched with the learned potential OrbMol-v2. The lowest few of each spin were then relaxed in PBE0-D3(BJ), which also gave the harmonic vibrations. That used x2c-TZVPPall on C and H, and the energies' basis on other atoms.", "energies": "Single points on those structures, each with a search for lower electronic states, in x2c-TZVPPall (quadruple zeta from K on) with added diffuse functions, and with no counterpoise correction. Open shells are unrestricted, and so is a singlet where that lowers it. Each species has the spin that is lowest in ωB97M-V, which is the main method. ωB97M(2) is a double hybrid. Its second-order term can fail badly for a partly filled d shell, above all in the first row.", "CCSD(T)": "On restricted Hartree–Fock orbitals, in x2c-TZVPPall, plus MP2's change on going to x2c-QZVPPall with added diffuse functions. Hf to Hg instead have cc-pwCVTZ-PP and cc-pwCVQZ-PP, with core potentials. The valence is correlated, with any shells just under it, and the rest is frozen. It isn't extrapolated to a complete basis.", "thermal_terms": "An ideal gas at 1 bar, of rigid rotors with PBE0-D3(BJ)'s unscaled harmonic vibrations. The entropy of modes under about 100 cm⁻¹ is damped by Grimme's formula. Only one conformer counts, so entropies and free energies of floppy molecules are rough. All the methods share these terms, and the spin–orbit shift.", "charges_and_bond_orders": "Intrinsic charges and spin populations come from the DFT code's own form of intrinsic atomic orbitals, and bond orders are Wiberg–Mayer indices in similar orbitals.", "spin_orbit_coupling": "Its shift is that of self-consistent two-component PBE0, in a triple-zeta basis with spin–orbit core potentials on heavy atoms. A light degenerate radical has its first-order lowering instead, and a free F, Cl or Br atom has its hydride's shift plus that lowering (an atom's from the DFT code's built-in PBE atom)."}, "check_against_measurements": "This reaction counts as unchecked, as the check had too few cases like it. On 30 measured transition metals' bond enthalpies (nearly all to F, Cl or methyl, and none of them to Zr or Hf), ωB97M-V is off by a mean of 18 kJ/mol (4.8%), and passes the marks that were set beforehand.", "check_of_the_search": "Of 139 random reactions that were searched again, with 2.5 times the effort and other random starts, 0 of 263 species and 2 of 32 saddles came out over 4 kJ/mol lower. The largest fall in a barrier was 41 kJ/mol (13%). The reaction enthalpies moved by a mean of 0.1 kJ/mol (0.04%). That leaves out 1 whose repeat hadn't ended.", "products_less_reactants": {"enthalpy_at_298_K_kJ_per_mol": {"ωB97M-V": 135.6, "PBE0-D3(BJ)": 128.5, "r²SCAN-D4": 146.7, "ωB97M(2)": 146.8, "CCSD(T)": 144.5}, "agreement": "The 5 values agree on its sign. They span 18 kJ/mol, or 13% of ωB97M-V's.", "its_parts_kJ_per_mol": {"ωB97M-V electronic energy": 140.3, "spin–orbit shift": -0.2, "PBE0-D3(BJ) zero-point energy": -5.1, "heating to 298 K": 0.5}, "PBE0-D3(BJ)_entropy_at_298_K_J_per_mol_K": 188, "ωB97M-V_Gibbs_energy_at_1_bar_kJ_per_mol": {"298 K": 80, "500 K": 42, "700 K": 5}, "D3(BJ)_dispersion's_part_of_PBE0's_value_kJ_per_mol": 12.8}, "the_broken_bond_in_PBE0-D3(BJ)": {"ligand": "CF3", "distances_Å": {"Nb–C": 2.264}, "bond_order": 0.71, "relaxed_force_constant_N_per_m": 150, "ligand's_intrinsic_charge_e": -0.27, "ligand's_Bader_charge_e": -0.43, "electronic_energy_to_part_the_unrelaxed_fragments_kJ_per_mol": 210, "their_relaxation_afterwards_kJ_per_mol": {"the rest": -57, "the ligand": -19}}, "ceilings_on_the_rate": {"method": "A rough ceiling, as no path was searched: the equilibrium constant, times the rate at which the two products would rejoin if every collision of hard spheres 5 Å across did so, and at most kT/h. A barrier to rejoining, a change of spin or the need to line up makes the real rate lower, perhaps by powers of ten. It's the forward rate alone, in the high-pressure limit, so a small molecule at a reactor's pressure can be far slower, and a surface far faster. The rates aren't checked against measurements, and an error of 10 kJ/mol changes one 8-fold at 300 °C. The methods share their entropies, whose error can be tenfold too, and isn't in the spread.", "200 °C": {"log10_of_the_rate_per_s": {"ωB97M-V": 4.6, "PBE0-D3(BJ)": 5.4, "r²SCAN-D4": 3.4, "ωB97M(2)": 3.3, "CCSD(T)": 3.6}, "spread_across_methods_in_powers_of_ten": 2.0, "in_ωB97M-V": {"set_by": "the products' parting", "ΔH_kJ_per_mol": 133, "log10_of_the_prefactor_of_exp(−ΔH/RT)_per_s": 19.3}}, "300 °C": {"log10_of_the_rate_per_s": {"ωB97M-V": 7.1, "PBE0-D3(BJ)": 7.8, "r²SCAN-D4": 6.1, "ωB97M(2)": 6.1, "CCSD(T)": 6.3}, "spread_across_methods_in_powers_of_ten": 1.7, "in_ωB97M-V": {"set_by": "the products' parting", "ΔH_kJ_per_mol": 131, "log10_of_the_prefactor_of_exp(−ΔH/RT)_per_s": 19.1}}, "400 °C": {"log10_of_the_rate_per_s": {"ωB97M-V": 8.9, "PBE0-D3(BJ)": 9.4, "r²SCAN-D4": 8.0, "ωB97M(2)": 8.0, "CCSD(T)": 8.2}, "spread_across_methods_in_powers_of_ten": 1.4, "in_ωB97M-V": {"set_by": "the products' parting", "ΔH_kJ_per_mol": 130, "log10_of_the_prefactor_of_exp(−ΔH/RT)_per_s": 18.9}}}, "species": [{"species": "Nb(CF3)Cl4", "name": "tetrachloro(trifluoromethyl)niobium", "formula": "CCl4F3Nb", "spin": "singlet", "starts_relaxed": {"by the learned potential": 16, "by DFT, until clearly higher": 3}, "in_PBE0-D3(BJ)": {"bonds_to_the_centre": [{"ligand": "CF3", "count": 1, "distances_Å": {"Nb–C": 2.264}, "bond_order": 0.71, "relaxed_force_constant_N_per_m": 150, "ligand's_intrinsic_charge_e": -0.27}, {"ligand": "Cl", "count": 2, "distances_Å": {"Nb–Cl": 2.248}, "bond_order": 1.1, "relaxed_force_constant_N_per_m": 264, "ligand's_intrinsic_charge_e": -0.22}, {"ligand": "Cl", "count": 2, "distances_Å": {"Nb–Cl": 2.283}, "bond_order": 1.01, "relaxed_force_constant_N_per_m": 244, "ligand's_intrinsic_charge_e": -0.25}], "angles_degrees": {"C–Nb–Cl": [81, 120, 125], "Cl–Nb–Cl": [95, 115, 161]}, "centre's_charge_e": {"intrinsic": 1.23, "Bader": 2.34}, "dipole_moment_D": 1.68, "highest_filled_level_eV": -8.92, "orbital_gap_eV": 4.75, "zero_point_energy_kJ_per_mol": 50.4, "entropy_at_298_K_J_per_mol_K": 455, "strongest_harmonic_infrared_bands_[cm⁻¹,km/mol]": [[375, 13], [427, 260], [452, 111], [1044, 208], [1167, 541]], "atoms_Å": "Nb 0.000 0.000 0.000; F 1.716 0.338 2.124; C 0.689 -0.561 2.082; F -0.105 -0.315 3.122; F 1.202 -1.770 2.296; Cl -1.734 -0.951 -1.068; Cl -1.276 1.452 1.216; Cl 1.497 -1.638 -0.538; Cl 1.073 1.616 -1.151"}}, {"species": "NbCl4", "name": "niobium tetrachloride", "formula": "Cl4Nb", "spin": "doublet", "⟨S²⟩_in_ωB97M-V": 0.753, "starts_relaxed": {"by the learned potential": 16, "by DFT, until clearly higher": 5}, "in_PBE0-D3(BJ)": {"bonds_to_the_centre": [{"ligand": "Cl", "count": 4, "distances_Å": {"Nb–Cl": 2.266}, "bond_order": 1.05, "relaxed_force_constant_N_per_m": 267, "ligand's_intrinsic_charge_e": -0.29}], "angles_degrees": {"Cl–Nb–Cl": [106, 118]}, "centre's_charge_e": {"intrinsic": 1.18, "Bader": 2.12}, "centre's_intrinsic_spin_population": 0.91, "dipole_moment_D": 0.0, "highest_filled_level_eV": -6.36, "orbital_gap_eV": 2.58, "zero_point_energy_kJ_per_mol": 13.0, "entropy_at_298_K_J_per_mol_K": 378, "strongest_harmonic_infrared_bands_[cm⁻¹,km/mol]": [[109, 4], [415, 103], [442, 233]], "atoms_Å": "Nb 0.000 0.000 0.000; Cl 0.593 -2.025 -0.827; Cl -2.192 0.345 0.462; Cl 0.523 1.496 -1.620; Cl 1.076 0.185 1.986"}}, {"species": "CF3", "name": "trifluoromethyl radical", "formula": "CF3", "smiles": "F[C](F)F", "spin": "doublet", "⟨S²⟩_in_ωB97M-V": 0.752}], "run_times": ["search over shapes, conformers and spins, with the learned potential OrbMol-v2, 3 runs (4 to 9 atoms): 13 to 23 s each on 4 vCPUs (AMD EPYC, Intel Xeon).", "PBE0-D3(BJ) relaxations and vibrations, in the DFT code (9 atoms): 654 s on 8 vCPUs (AMD EPYC).", "single points in four functionals, with PBE0's charges and bond orders, in the DFT code (9 atoms): 85 s on 8 vCPUs (AMD EPYC).", "PBE0-D3(BJ) relaxations and vibrations, in the DFT code, 2 runs (4 to 5 atoms): 25 to 1,064 s each on 4 vCPUs (AMD EPYC).", "single points in four functionals, with PBE0's charges and bond orders, in the DFT code, 2 runs (4 to 5 atoms): 10 to 100 s each on 4 vCPUs (AMD EPYC).", "PBE0 single points without and with spin–orbit coupling, in the DFT code, 3 runs (4 to 9 atoms): 5 to 57 s each on 4 vCPUs (AMD EPYC).", "CCSD(T) in a triple-zeta basis, and MP2 in a quadruple-zeta one, in the DFT code (9 atoms): 360 s on 16 vCPUs (AMD EPYC).", "CCSD(T) in a triple-zeta basis, and MP2 in a quadruple-zeta one, in the DFT code (5 atoms): 465 s on 8 vCPUs (AMD EPYC).", "CCSD(T) in a triple-zeta basis, and MP2 in a quadruple-zeta one, in the DFT code (4 atoms): 17 s on 4 vCPUs (AMD EPYC).", "PBE0-D3(BJ) single points of the two unrelaxed fragments, in the DFT code (5 atoms): 21 s on 4 vCPUs (AMD EPYC)."]}